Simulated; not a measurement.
{"step": "H in the O vacancy + H on a nearby anion → the vacancy + H₂, in a cell of charge +2", "site": "a vacancy of O", "place": "1.5 Å into the amorphous InGaZnO₄ from interface 1, amorphous InGaZnO₄ under amorphous Al₂O₃", "stack": "amorphous Al₂O₃ on amorphous InGaZnO₄", "series": ["the reactions of one O vacancy (at O117, a vacancy of O) in a stack of amorphous Al₂O₃ on amorphous InGaZnO₄, by the reagent", "the step H in the O vacancy + H on a nearby anion → the vacancy + H₂, in a cell of charge +2, at the O vacancy of amorphous InGaZnO₄ in a stack of amorphous Al₂O₃ on amorphous InGaZnO₄, by its depth at interface 1, amorphous InGaZnO₄ under amorphous Al₂O₃", "H in the O vacancy + H on a nearby anion → the vacancy + H₂, in a cell of charge +2, at the vacancy that O117 leaves in a stack of amorphous Al₂O₃ on amorphous InGa₃Zn₂O₈, and in stacks made from the same glass, by the channel's share of In among In and Ga"], "model": "The clean cell has 270 atoms and is 11.0 × 11.0 Å in the plane. It repeats 14 Å of amorphous InGaZnO₄ and 11 Å of amorphous Al₂O₃, with no vacuum. The periodic stack has 14 Å of amorphous InGaZnO₄ and 11 Å of amorphous Al₂O₃, with two abrupt interfaces and no hydrogen. Both glasses were melted and quenched together, with walls to keep their cations from mixing, on the learned potential NEP89, and then annealed on the learned potential PET-MAD, while a restraint kept the layers from polarising along the normal. This one was chosen from 8 that r²SCAN relaxed, by their energies, gaps, built-in fields and odd coordinations. r²SCAN aged it by keeping whichever of 630 local disturbances lowered it, and relaxed its atoms and its period at a fixed area. The disorder of so small a cell leaves a built-in field of about 0.4 V/nm in the amorphous InGaZnO₄, in r²SCAN. It is one model of many possible local structures.", "method": "Plane-wave PAW DFT in our DFT code, with waves that fade out about a cutoff of 510 eV and end at 561, the one k-point (¼, ¼, ¼) and 0.01 eV of Gaussian smearing. A model of springs sketched routes for this step, with its possible partners and the sides from which they meet. A learned potential followed those, and proposed 4 routes. The meta-GGA r²SCAN took a single point at each one's top, and relaxed the ends of each, with all atoms free in a fixed lattice. It ran a climbing-image nudged elastic band of five inner images on 1 of them. The screened hybrid HSE06 then relaxed that route's ends and band again. The values in the double range-separated hybrid HISS are single points on HSE06's structures. A charge's periodic images are removed by this study's own solution of Komsa and Pasquarello's model for layered dielectrics. A band edge is the bulk's in the same functional, lined up by the potential in its layer. Every functional's start, top and end were solved with a search for lower electronic states. This is one step at one site of one model, and another mechanism can be lower. The energies have no vibrations, tunnelling or temperature.", "known_errors": "Against 10 measured activation energies of H₂'s reaction with dangling bonds and of the H's loss, with zero-point terms, HSE06 was 0.35 eV off on average (16% of their size). That missed our marks, but beat predicting no change between like cases. The others' mean misses were: HISS 0.36 eV (17%), r²SCAN 0.39 eV (18%). At the Si and Ge of a channel, its barriers counted from H₂ in the gas were on average 0.33 eV too low (21%), and its energies to free an H atom 0.48 eV too high (18%). Some of the measured barriers count from H₂ dissolved in the oxide, which could move that first error by 0.1 eV (6%) either way. Those are all in Si, SiGe, SiC or SiO₂, and no other material's, passivant's or step's energy was checked. In 162 cases drawn at random, a wider search from another seed found a top over 0.1 eV lower in r²SCAN for 11, by up to 1.05 eV (65% of its barrier). In 124 cases, VASP's r²SCAN barrier on the same structures differed by 0.01 eV on average (0.9%).", "notes": ["In r²SCAN another route's end, with the products placed otherwise, lies 0.93 eV under this one's, so the barrier from there is that much higher.", "The two paths differ in whether In31–O106 changes, so some of the functionals' spread may come from that."], "conventions": "The reaction energy is the end's less the start's. Each is this route's own local minimum, with the reactants or the products side by side, and their lowest form can lie well under it. Atoms keep their numbers in the clean stack, but for added ones and the site's own H, which follow those, and z runs across the layers. Each near atom is given in one periodic image, so a bond may cross the cell's edge. An IAO charge is an atom's charge in our DFT code's intrinsic atomic orbitals. This thin cell's gap is wider than the bulk's, so it can hold a carrier on atoms that it would leave in a thick layer.", "bonds_in_HSE06": {"broken": ["Ga8–H271", "In31–O106", "O130–H272"], "formed": ["In40–O130", "H271–H272"]}, "barrier_eV": {"HSE06": 1.39, "HISS": 1.44, "r²SCAN": 1.33}, "reverse_barrier_eV": {"HSE06": 0.08, "HISS": 0.05, "r²SCAN": 0.14}, "reaction_energy_eV": {"HSE06": 1.31, "HISS": 1.39, "r²SCAN": 1.19}, "agreement_of_the_functionals": {"spread_of_the_barrier": "0.11 eV, or 8% of HSE06's barrier", "all_give_the_reaction_energy_one_sign": true}, "paths": {"HSE06": {"distance_along_it_angstrom": [0.0, 0.54, 1.3, 1.98, 2.65, 3.33, 4.3], "uncorrected_energy_eV": [0.0, 0.02, 0.22, 0.41, 0.59, 1.36, 1.27], "lengths_angstrom": {"Ga8–H271": [1.64, 1.6, 1.59, 1.61, 1.64, 1.97, 2.41], "In25–H271": [2.21, 2.69, 2.88, 3.03, 3.05, 3.04, 2.93], "In31–O106": [2.43, 2.48, 2.53, 2.61, 2.74, 2.76, 2.76], "In31–H271": [3.01, 3.05, 3.13, 3.25, 3.35, 3.18, 3.23], "In40–O130": [3.1, 3.04, 2.84, 2.92, 3.17, 3.05, 2.36], "O130–H272": [0.99, 0.99, 0.96, 0.96, 0.99, 1.54, 2.29], "H271–H272": [3.13, 3.01, 2.31, 1.71, 1.39, 0.84, 0.75]}}, "r²SCAN": {"distance_along_it_angstrom": [0.0, 0.65, 1.38, 2.29, 3.01, 3.54, 4.04], "uncorrected_energy_eV": [0.0, 0.09, 0.28, 0.56, 1.31, 1.21, 1.17], "lengths_angstrom": {"Ga8–H271": [1.62, 1.59, 1.59, 1.63, 1.96, 2.26, 2.41], "In25–H271": [2.29, 2.73, 2.9, 3.02, 3.02, 2.99, 2.88], "In31–H271": [2.98, 3.04, 3.16, 3.29, 3.11, 3.15, 3.2], "In40–O130": [3.08, 2.91, 2.81, 3.05, 2.92, 2.59, 2.36], "O130–H272": [1.0, 0.98, 0.96, 0.99, 1.55, 2.02, 2.32], "H271–H272": [3.14, 2.78, 2.07, 1.43, 0.84, 0.76, 0.75]}}}, "hydrogen's_vibrations_in_r²SCAN": {"moving_atoms_with_all_others_held": ["H271", "H272"], "harmonic_modes_per_cm": {"start": [589, 866, 910, 1239, 1640, 2862], "top": ["385i", 405, 812, 1060, 1459, 2859], "end": [258, 368, 380, 473, 763, 4223]}, "zero_point_energy_to_add_eV": {"barrier": {"H": -0.094, "D": -0.066}, "reverse_barrier": {"H": 0.008, "D": 0.006}, "reaction_energy": {"H": -0.102, "D": -0.072}}}, "rates": {"about": "Estimates as (kT/h) exp(−barrier/kT), with any zero-point term above, and with no entropy or tunnelling. They are for atoms that already lie as at that end, so the supply of a reactant isn't in them. A barrier under 0.15 eV has none, nor has a path with no top between its ends, or an end that is held or that lies over a dip. The isotope ratio is from the harmonic partition functions of the modes above. An error of 0.1 eV is a factor of 18 at 125 °C, and of 6 at 400 °C.", "forward at 125 °C": {"log10_per_second": {"HSE06": -3.5, "HISS": -4.1, "r²SCAN": -2.7}, "spread_in_decades": 1.4, "rate_over_that_with_D_for_every_moving_H": 2.2}, "forward at 400 °C": {"log10_per_second": {"HSE06": 3.4, "HISS": 3.1, "r²SCAN": 3.9}, "spread_in_decades": 0.8, "rate_over_that_with_D_for_every_moving_H": 1.7}}, "electrons_in_HSE06": {"gap of amorphous InGaZnO₄, eV": 2.62, "start": {"iao_charges": {"H271": -0.19, "H272": 0.36, "Ga8": 0.98, "In25": 1.29, "In31": 1.26, "O130": -0.77}, "localised orbitals over the valence edge of amorphous InGaZnO₄": [{"eV": 4.55, "spin": "both", "filling": 0.0, "largest_shares": {"In25": 0.18, "H271": 0.07, "O106": 0.05, "O229": 0.05}}]}, "top": {"iao_charges": {"H271": -0.07, "H272": 0.14, "Ga8": 1.15, "In25": 1.33, "In31": 1.23, "O130": -0.89}, "localised orbitals over the valence edge of amorphous InGaZnO₄": [{"eV": 4.43, "spin": "both", "filling": 0.0, "largest_shares": {"In25": 0.21, "O106": 0.05, "O225": 0.05, "O229": 0.05}}]}, "end": {"iao_charges": {"H271": 0.04, "H272": 0.04, "Ga8": 1.2, "In25": 1.33, "In31": 1.22, "O130": -0.88}, "localised orbitals over the valence edge of amorphous InGaZnO₄": [{"eV": 4.44, "spin": "both", "filling": 0.0, "largest_shares": {"In25": 0.19, "O106": 0.05, "O225": 0.05, "O229": 0.05}}]}}, "ends_in_HSE06": {"start": [{"atom": "H271", "bonds_angstrom": {"Ga8": 1.645}}, {"atom": "H272", "bonds_angstrom": {"O130": 0.993}}, {"atom": "Ga8", "bonds_angstrom": {"H271": 1.645, "O204": 1.79, "O83": 1.812, "O253": 1.837}, "bond_angles_degrees": [101.8, 104.2, 105.1, 106.5, 110.5, 126.9]}, {"atom": "In25", "bonds_angstrom": {"O122": 2.129, "O225": 2.135, "O229": 2.143, "O106": 2.152}, "bond_angles_degrees": [80.1, 95.1, 96.7, 114.2, 118.1, 127.6]}, {"atom": "In31", "bonds_angstrom": {"O112": 2.016, "O70": 2.02, "O130": 2.039, "O206": 2.172, "O106": 2.434}}, {"atom": "O130", "bonds_angstrom": {"H272": 0.993, "Al149": 1.918, "In31": 2.039}, "bond_angles_degrees": [106.3, 121.4, 124.0]}], "end": [{"atom": "H271", "bonds_angstrom": {"H272": 0.753}}, {"atom": "H272", "bonds_angstrom": {"H271": 0.753}}, {"atom": "Ga8", "bonds_angstrom": {"O204": 1.744, "O253": 1.756, "O83": 1.769}, "bond_angles_degrees": [106.2, 114.3, 139.4]}, {"atom": "In25", "bonds_angstrom": {"O106": 2.095, "O122": 2.097, "O229": 2.117, "O225": 2.148}, "bond_angles_degrees": [81.8, 98.5, 98.8, 112.3, 114.1, 132.2]}, {"atom": "In31", "bonds_angstrom": {"O130": 1.996, "O112": 2.028, "O70": 2.061, "O206": 2.118}, "bond_angles_degrees": [87.7, 96.8, 101.8, 104.1, 124.0, 134.7]}, {"atom": "O130", "bonds_angstrom": {"Al149": 1.823, "In31": 1.996, "In40": 2.365}, "bond_angles_degrees": [92.9, 118.8, 119.5]}]}, "near_atoms_in_HSE06_angstrom": {"start": {"H272": [0.63, 1.91, -0.81], "H271": [-0.34, -0.73, 0.57], "O130": [0.02, 1.7, -0.05], "Ga8": [1.26, -0.39, 0.72], "O204": [1.35, 0.94, 1.91], "In31": [-1.84, 1.46, -0.85], "O218": [0.24, -0.33, -2.74], "Al149": [0.35, 2.38, 1.71], "O253": [2.46, -0.11, -0.65], "In25": [-1.42, -0.48, 2.49], "O83": [1.88, -1.88, 1.55], "O106": [-2.79, 0.59, 1.21], "O70": [-2.63, -0.14, -1.8], "In39": [-1.32, -1.62, -2.55], "O102": [-0.93, -3.09, -1.1], "O225": [-1.17, -2.58, 2.16], "O134": [-1.28, 2.21, 2.44], "Ga7": [-0.9, -3.62, 0.67], "Ga18": [3.11, 1.53, -1.1], "O78": [1.63, 2.37, -2.0], "O206": [-1.39, 2.3, -2.81], "In30": [0.47, 1.54, -3.59], "O112": [-2.57, 3.13, 0.02], "O105": [0.7, 3.99, 1.07], "O229": [-0.16, 0.32, 4.02], "O246": [3.13, 2.79, 0.21], "Al179": [-2.92, 2.56, 1.65], "In40": [1.78, 4.16, -0.72], "Al171": [-0.89, 2.01, 4.27], "O122": [-2.89, -1.24, 3.83], "O205": [-2.62, 1.23, 4.82]}, "top, those over 0.1 Å from the start": {"H272": [0.0, 0.0, 0.0], "H271": [0.04, -0.83, 0.06], "O130": [0.05, 1.54, -0.02], "Ga8": [1.8, -0.31, 0.78], "O204": [1.3, 0.87, 1.98], "In31": [-1.68, 1.63, -0.98], "Al149": [0.29, 2.29, 1.61], "O253": [2.72, -0.12, -0.73], "In25": [-1.51, -0.42, 2.65], "O106": [-2.8, 0.55, 1.31], "O70": [-2.57, 0.01, -1.87], "O225": [-1.13, -2.47, 2.12], "Ga18": [3.2, 1.57, -1.26], "O78": [1.85, 2.42, -2.27], "O206": [-1.3, 2.41, -2.9], "In40": [1.69, 3.98, -0.81]}, "end, those over 0.1 Å from the start": {"H272": [-0.11, -0.35, -0.11], "H271": [-0.15, -1.07, 0.12], "O130": [0.21, 1.92, -0.11], "Ga8": [1.98, -0.2, 0.84], "O204": [1.15, 0.84, 1.97], "In31": [-1.58, 1.62, -0.96], "O253": [2.74, -0.11, -0.73], "In25": [-1.48, -0.4, 2.64], "O70": [-2.52, 0.01, -1.84], "O225": [-1.15, -2.46, 2.13], "Ga18": [3.25, 1.56, -1.32], "O78": [1.93, 2.38, -2.38], "O206": [-1.26, 2.39, -2.91], "In30": [0.56, 1.52, -3.68], "O229": [-0.17, 0.35, 4.13], "O246": [3.11, 2.65, 0.15], "In40": [1.5, 3.78, -0.8]}}, "run_times": ["r²SCAN relaxation in our DFT code (270 atoms): 71 s on 16 vCPUs (AMD EPYC).", "r²SCAN single point with a search for lower states in our DFT code, 4 runs (270 to 271 atoms): 135 to 220 s each on 16 vCPUs (AMD EPYC).", "sketches of the reaction's routes from a model of springs: 5 s on 2 vCPUs (AMD EPYC).", "searches for saddles and their ends with a learned potential, and not DFT (271 atoms): 108 s on one shared H100.", "r²SCAN single point in our DFT code, 4 runs (271 atoms): 43 to 89 s each on 16 vCPUs (AMD EPYC).", "r²SCAN relaxation of a reaction's end in our DFT code, 8 runs (271 atoms): 90 to 222 s each on 16 vCPUs (AMD EPYC).", "r²SCAN elastic band in our DFT code (271 atoms): 1,147 s on 16 vCPUs (AMD EPYC).", "HSE06 relaxation in our DFT code (270 atoms): 19 s on one H200.", "HSE06 single point with a search for lower states in our DFT code, 4 runs (270 to 271 atoms): 35 to 40 s each on one H200.", "HSE06 relaxation of a reaction's end in our DFT code, 2 runs (271 atoms): 16 to 19 s each on one H200.", "HSE06 elastic band in our DFT code (271 atoms): 130 s on one H200.", "HISS single point with a search for lower states in our DFT code, 3 runs (271 atoms): 58 to 77 s each on one H200.", "HISS single point with a search for lower states in our DFT code (270 atoms): 63 s on one H100.", "r²SCAN displacements of hydrogen in our DFT code, 3 runs (271 atoms): 324 to 441 s each on 16 vCPUs (AMD EPYC)."]}